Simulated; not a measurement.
{"formula": "Ra2PoO4", "space_group": "I4/mmm", "property": "Bader charges", "method": {"name": "r²SCAN, with Bader's analysis of the density", "program": "our DFT code", "known_error": "In our tests on over 100 crystals, our DFT code's and VASP's mean charges of an element differed by 0.01 e in the median, and by about 0.3 e at most, in perchlorates, where our DFT code's match a calculation with all the electrons."}, "notes": ["Sites are numbered by element in the order of the structure's list, and are given only where an element's atoms differ by 0.05 e or more.", "A Bader charge is not an oxidation state: in a salt it's usually smaller, and in an alloy it also counts how the atoms share the space.", "Our own script averages the atoms' charges, and gives any maximum of the density on a bond between two like atoms of a non-metal or metalloid to those atoms.", "The values leave out spin–orbit coupling.", "The remaining notes are on the crystal's structure and ground state.", "Rough estimates, from structures that learned potentials relaxed, put some other structures of this formula higher, and DFT didn't calculate them.", "Nearly all the compounds of Po and Ra from which the hull is built are copies of like elements' compounds, so a missing competing phase is likelier than usual.", "The ground state's two gaps alone don't show whether spin–orbit coupling has inverted the bands.", "Without spin–orbit coupling, the gap in r²SCAN of a compound of Pb, Bi or Po can be far wider than the real one, as it is in PbTe and Bi₂Te₃.", "With spin–orbit coupling a gap in r²SCAN is usually too narrow, unless the bands are inverted, so it needn't be nearer the real one than the gap without."], "values": {"mean_charges_e": {"Ra": 1.59, "Po": 2.31, "O": -1.37}, "charges_of_unlike_sites_e": {"O1": -1.34, "O2": -1.41}, "mean_basin_volumes_Å3": {"Ra": 28.9, "Po": 15.0, "O": 16.2}}, "structure": {"cell": {"a": 4.442, "c": 13.953}, "sites": [["Ra", "4e", 0, 0, 0.3528], ["Po", "2a", 0, 0, 0], ["O", "4c", 0, 0.5, 0], ["O", "4e", 0, 0, 0.1626]], "relaxed_in": "r²SCAN", "starting_structure": "a guess, made by putting other elements into another crystal's structure, with its cell estimated from like compounds, by learned potentials and a fit to DFT's volumes"}, "ground_state": {"method": "r²SCAN", "program": "our DFT code", "energy_above_hull_meV_per_atom": 0, "magnetic_order": "none"}, "run_times": {"this_property": ["Our DFT code, r²SCAN single point with Bader charges (7 atoms, 288 k-points): 13 s on 4 vCPUs (Intel Xeon)."]}}